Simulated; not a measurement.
{"formula": "In3Sn2Bi", "space_group": "P2_1/m", "property": "band gap", "method": {"name": "HSE06, without phonons or spin–orbit coupling, but for the values that name the coupling", "program": "dft", "known_error": "In our tests HSE06 closed several narrow gaps, of up to 0.3 eV, and an optical one of 0.75 eV. A zero can also be false where the real crystal has a lower symmetry."}, "notes": ["The remaining notes are on the crystal's structure and ground state.", "r²SCAN puts grey tin, the reference for Sn, about 0.1 eV per atom too far below white tin, the metal (against the real difference in Mehl et al., arXiv:2010.07168). So a metal's formation energy can be about 0.1 eV too high for each Sn atom, as our fit to measured intermetallics also finds, with a wide scatter. That changes its energy above the hull only where elemental Sn is a competing phase."], "caution": "The crystal's structure or ground state is in some doubt; see the notes after the results.", "structure": {"cell": {"a": 7.127, "b": 5.728, "c": 8.86, "beta": 110.91}, "sites": [["In", "2e", 0.0861, 0.25, 0.459], ["In", "2e", 0.7482, 0.25, 0.135], ["In", "2e", 0.7559, 0.25, 0.6215], ["Sn", "2e", 0.0724, 0.25, -0.0314], ["Sn", "2e", 0.4025, 0.25, 0.2913], ["Bi", "2e", 0.4166, 0.25, 0.7915]], "relaxed_in": "r²SCAN", "starting_structure": "a calculated one from the Alexandria database"}, "values": {"band_gap_eV": 0.0, "band_gap_with_spin_orbit_eV": 0.0}, "ground_state": {"method": "r²SCAN", "program": "dft", "energy_above_hull_meV_per_atom": 71, "band_gap_eV": 0.0, "band_gap_with_spin_orbit_eV": 0.0, "magnetic_order": "none"}, "notes_on_the_results": {"notes": ["When HSE06 is made self-consistent with spin–orbit coupling, there is still no gap.", "The remaining notes are on the crystal's structure and ground state.", "The crystal's relaxation moved far from the starting structure."]}, "run_times": {"this_property": ["HSE06 single point with band energies (12 atoms, 48 k-points, bands at 9 k-points): 73 s on 16 vCPUs (Intel Xeon).", "r²SCAN+SOC single point with band energies (12 atoms, 80 k-points, with a search for the band edges over many further k-points): 39 s on 16 vCPUs (Intel Xeon).", "HSE06+SOC single point with band energies (12 atoms, 48 k-points, bands at 2 k-points): 4.4 min on 32 vCPUs (Intel Xeon).", "Together these used 2.8 vCPU-hours."]}}